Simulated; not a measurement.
{"formula": "BaSrMg4", "space_group": "F-43m", "property": "relaxed structure and formation energy", "method": {"name": "r²SCAN", "program": "dft", "known_error": "On alloys and other crystals with few anions or none in our tests, it missed measured formation enthalpies by 0.05 eV per atom and volumes by 1.5% on average. Its competing phases and elements may have used any of our builds. Put on one zero, their energies agreed within 0.13 meV per atom in nine of ten, but about one magnetic run in fifty ended in another state."}, "notes": ["A learned potential took the relaxation's first steps, and DFT finished it. No distortion of lower symmetry was looked for, except any that an order of spins or orbitals brings, so the crystal may be unstable against one.", "The hull is built from a list of measured and predicted phases of these elements, in the same method. Most of those were relaxed by a learned potential and then loosely by DFT, which in a few left the potential's cell as it was.", "The states at the Fermi level are averaged over about 0.1 eV.", "The formation energy is relative to bcc Ba, fcc Sr (ferromagnetic in r²SCAN, unlike the real metal; the moments lower that metal by about 8 meV per Sr atom) and hcp Mg.", "Our list of phases has no other structure of this formula, so none was compared."], "values": {"formation_energy_eV_per_atom": -0.095, "energy_above_hull_meV_per_atom": 8, "cohesive_energy_eV_per_atom": 1.87, "band_gap_eV": 0.0, "states_at_fermi_level_per_eV_per_atom": 0.97, "unenhanced_sommerfeld_coefficient_mJ_per_K2_per_mol_of_atoms": 2.28, "density_g_per_cm3": 2.72, "volume_Å3_per_atom": 32.77, "magnetic_order": "none", "dimensions_of_bonding": 3, "is_polar": false, "nearest_neighbours_Å": {"Mg–Mg": 3.26, "Ba–Mg": 3.83, "Sr–Mg": 3.83}, "neighbours": {"Ba": "12 Mg at 3.83 Å and 4 Sr at 4.00 Å", "Sr": "12 Mg at 3.83 Å and 4 Ba at 4.00 Å", "Mg": "6 Mg (3 at 3.26 and 3 at 3.27 Å), 3 Sr at 3.83 Å and 3 Ba at 3.83 Å [icosahedron]"}, "lowest_mixture_of_other_formulas": [{"formula": "BaMg2", "space_group": "P6_3/mmc", "share_of_atoms": 0.5, "formation_energy_eV_per_atom": -0.097, "structure_is_from": "the Materials Project"}, {"formula": "SrMg2", "space_group": "P6_3/mmc", "share_of_atoms": 0.5, "formation_energy_eV_per_atom": -0.111, "structure_is_from": "the Materials Project"}], "energy_above_that_mixture_meV_per_atom": 8}, "structure": {"cell": {"a": 9.23}, "sites": [["Ba", "4a", 0, 0, 0], ["Sr", "4c", 0.25, 0.25, 0.25], ["Mg", "16e", 0.6248, 0.6248, 0.6248]], "relaxed_in": "r²SCAN", "before_relaxation": {"source": "a calculated one from the Alexandria database", "space_group": "F-43m", "cell": {"a": 9.228}, "sites": [["Ba", "4a", 0, 0, 0], ["Sr", "4c", 0.25, 0.25, 0.25], ["Mg", "16e", 0.625, 0.625, 0.625]]}}, "notes_on_the_results": {"notes": ["The relaxed crystal is itself among the listed phases, one from Alexandria.", "No moments survive from a start with parallel spins. The first, coarse run had moments, which died in the relaxation."]}, "run_times": {"relaxation_and_ground_state": ["The learned potential PET-MAD, first guess at the structure, which DFT may not use (6 atoms): 10 s on 4 vCPUs (Intel Xeon).", "r²SCAN single point, 4 runs (6 atoms): from 6 s (6×6×6 k-mesh, light settings) to 10 s (4×4×4 k-mesh, spin-polarised) on 4 vCPUs (AMD EPYC), summing to 32 s.", "r²SCAN relaxation, 2 runs (6 atoms, 6×6×6 k-mesh, spin-polarised, 4 steps): 15 to 16 s each on 4 vCPUs (AMD EPYC).", "r²SCAN single point with band energies (6 atoms, 6×6×6 k-mesh, bands at 51 k-points): 12 s on 4 vCPUs (AMD EPYC).", "Together these used 5.7 vCPU-minutes."]}}